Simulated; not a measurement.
{"formula": "La3Cu2Zn", "space_group": "Cmmm", "property": "orbital make-up of the electronic states", "method": {"name": "r²SCAN, with Löwdin's projections of the states", "program": "our DFT code", "known_error": "In our tests on 61 crystals, our DFT code and VASP agreed within 0.05 eV on a centre and 1 point on a share nine times in ten, but another choice of orbitals often changes a share by 10 to 60% of itself, and typically moves a centre by 0.1 eV, or by 0.3 for an early metal's d and 0.7 for a metal's p."}, "notes": ["Our DFT code projects the states on free atoms' orbitals, made orthogonal by Löwdin's method, and our own script averages over energy, so counts and shares are approximate.", "A shell's centre is the mean energy of the middle 80% of its filled states, over all its element's atoms, and its marks are the means around their 10% and 90% points. Its count includes its share of the bonds, so a formally empty shell has one too.", "In our tests against measurement (in arXiv:1505.05245 and arXiv:2007.11150), r²SCAN put the d states of Zn and Cd 1.6 to 3.2 eV too high.", "Energies are from the Fermi level, and states are counted down to −12 eV, or −17 for La 5d and Zn 3d. A shell may have gaps between its marks, so its centre is a mean and needn't be a level. Weight in a distant band can pull a mark far out, and the centre too.", "Densities of states are of both spins, and are converged to about 5%, except beside narrow peaks and in dips. Those at the Fermi level are averaged over about 0.1 eV, so beside a steep edge they take in its tail.", "The rest of the states lies in shells that aren't named, such as most elements' outer s, or in no orbital, as between the atoms. Most metals' empty p shells aren't projected on, so their neighbours' counts and shares take in part of that weight.", "The d shell of La is wide enough to take in part of the neighbours' states, so its weight in the filled states and at the Fermi level can be too high.", "The f shell of La is empty in the free atom, so its count is mixed in from other states, and its weight in the filled states and at the Fermi level depends much on the projection."], "structure": {"cell": {"a": 5.202, "b": 15.533, "c": 3.703}, "sites": [["La", "2a", 0, 0, 0], ["La", "4i", 0, 0.3273, 0], ["Cu", "4j", 0, 0.1582, 0.5], ["Zn", "2c", 0.5, 0, 0.5]], "relaxed_in": "r²SCAN", "starting_structure": "a calculated one from the Alexandria database"}, "values": {"filled_shells": {"La 5d": {"electrons_per_atom": 2.5, "centre_eV": -1.78, "lower_mark_eV": -4.0, "upper_mark_eV": -0.3}, "La 4f": {"electrons_per_atom": 0.2, "centre_eV": -1.26, "lower_mark_eV": -3.3, "upper_mark_eV": -0.1}, "Cu 3d": {"electrons_per_atom": 9.7, "centre_eV": -3.02, "lower_mark_eV": -3.3, "upper_mark_eV": -2.7}, "Zn 3d": {"electrons_per_atom": 9.9, "centre_eV": -7.2, "lower_mark_eV": -7.3, "upper_mark_eV": -7.2}}, "states_at_the_fermi_level_per_eV_per_atom": 0.77, "mean_states_per_eV_per_atom_in_ranges_from_the_fermi_level": {"−1.5 to 0 eV": 0.7, "−0.3 to 0 eV": 0.73, "0 to 0.3 eV": 0.99, "0 to 1.5 eV": 1.06}, "shares_at_the_fermi_level_percent": {"La 5d": 69, "La 4f": 7, "Cu 3d": 6, "the rest": 17}, "states_at_the_fermi_level_per_eV_per_atom_of_its_element": {"La 5d": 1.07, "La 4f": 0.11, "Cu 3d": 0.13, "Zn 3d": 0.02}}, "ground_state": {"method": "r²SCAN", "program": "our DFT code", "energy_above_hull_meV_per_atom": 38, "magnetic_order": "none"}, "notes_on_the_results": {"notes": ["Within 1.5 eV of the Fermi level the density of states, per eV and atom and averaged over about 0.1 eV, is highest (1.78) at +1.40 eV. Within 1.5 eV of the Fermi level it is lowest (0.31) at the lower end of that range."]}, "run_times": {"this_property": ["Our DFT code, r²SCAN single point with density of states (6 atoms, 490 k-points, 3,042-point k-mesh for the density of states): 17 s on 16 vCPUs (AMD EPYC)."]}}